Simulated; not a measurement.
{"formula": "YOF", "space_group": "Pnma", "property": "elastic stiffness", "method": {"name": "r²SCAN, from the stresses under strains of about 1% with the atoms relaxed, at 0 K", "program": "dft", "known_error": "In our tests of r²SCAN on semiconductors and insulators without moments, the bulk modulus was typically 6% from the measured one (167 crystals), and the shear modulus 4%, mostly too high (57)."}, "notes": ["The constants are the independent ones, in Voigt's notation, with x along a and y in the plane of a and b.", "The first three moduli are a polycrystal's, as Hill's means of Reuss's and Voigt's bounds, and they give the sound speeds and the Debye temperature. The hydrostatic bulk modulus is a single crystal's, in the limit of zero pressure. The minimum conductivity is Cahill's estimate of what vibrations alone would carry in the same solid fully disordered, at high temperature, and isn't the crystal's.", "An elastically stable crystal can still have unstable vibrations.", "The remaining notes are on the crystal's structure and ground state.", "The gap in r²SCAN is typically 20 to 30% too narrow, by our tests."], "structure": {"cell": {"a": 7.617, "b": 3.798, "c": 5.41}, "sites": [["Y", "4c", 0.128, 0.25, 0.2118], ["O", "4c", 0.3605, 0.25, 0.4831], ["F", "4c", 0.3939, 0.25, 0.9834]], "relaxed_in": "r²SCAN", "starting_structure": "a calculated one from the Open Quantum Materials Database"}, "values": {"bulk_modulus_GPa": 151, "shear_modulus_GPa": 74.8, "young_modulus_GPa": 192, "poisson_ratio": 0.29, "elastically_stable": true, "elastic_constants_GPa": {"C11": 240, "C12": 133, "C13": 74.9, "C22": 253, "C23": 85.2, "C33": 280, "C44": 59.4, "C55": 58.4, "C66": 114}, "density_g_per_cm3": 5.26, "hydrostatic_bulk_modulus_GPa": 151, "bulk_modulus_bounds_GPa": [151, 151], "shear_modulus_bounds_GPa": [71.3, 78.2], "universal_anisotropy_index": 0.49, "bulk_over_shear_modulus": 2.02, "young_moduli_along_x_y_z_GPa": [167, 172, 246], "linear_compressibilities_along_x_y_z_per_TPa": [2.36, 1.92, 2.36], "longitudinal_sound_speed_km_per_s": 6.9, "transverse_sound_speed_km_per_s": 3.77, "mean_sound_speed_km_per_s": 4.21, "debye_temperature_K": 532, "minimum_lattice_thermal_conductivity_W_per_m_K": 1.5}, "measured": ["Measured on YOF (phase not stated): density 5.18 g/cm³."], "ground_state": {"method": "r²SCAN", "program": "dft", "energy_above_hull_meV_per_atom": 13, "magnetic_order": "none"}, "notes_on_the_results": {"notes": ["The remaining notes are on the crystal's structure and ground state.", "The crystal lies 13 meV per atom above another structure of this formula, a measured one (COD 2106385) in space group R-3m."]}, "run_times": {"this_property": ["r²SCAN relaxation in a fixed cell for the elastic constants, 6 runs (12 atoms, 120 k-points): from 7 s to 9 s (both of those: 4 steps) on 16 vCPUs (AMD EPYC), summing to 49 s."]}}